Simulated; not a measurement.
{"formula": "La2AlN3", "space_group": "C2/c", "property": "relaxed structure and formation energy", "method": {"name": "r²SCAN", "program": "dft", "known_error": "On compounds other than oxides and halides in our tests, it missed measured formation enthalpies by 0.06 eV per atom and volumes by 1.6% on average. Its competing phases and elements may have used any of our builds. Put on one zero, their energies agreed within 0.13 meV per atom in nine of ten, but about one magnetic run in fifty ended in another state."}, "notes": ["A learned potential took the relaxation's first steps, and DFT finished it. No distortion of lower symmetry was looked for, except any that an order of spins or orbitals brings, so the crystal may be unstable against one.", "The hull is built from a list of measured and predicted phases of these elements, in the same method. Most of those were relaxed by a learned potential and then loosely by DFT, which in a few left the potential's cell as it was.", "A label such as La1 counts that element's sites, in the structure's order.", "The formation energy is relative to double hcp La, fcc Al and N₂ molecules.", "Our list of phases has no other structure of this formula, so none was compared.", "The gap in r²SCAN is typically 20 to 30% too narrow, by our tests."], "values": {"formation_energy_eV_per_atom": -1.583, "energy_above_hull_meV_per_atom": 0, "cohesive_energy_eV_per_atom": 5.89, "band_gap_eV": 2.05, "gap_is_direct": false, "least_direct_gap_eV": 2.08, "density_g_per_cm3": 6.26, "volume_Å3_per_atom": 15.33, "magnetic_order": "none", "dimensions_of_bonding": 3, "is_polar": false, "nearest_neighbours_Å": {"Al–N": 1.85, "La–N": 2.49}, "neighbours": {"La1": "7 N (6 at 2.54 to 2.71 and 1 at 3.05 Å), 4 Al at 3.09 to 3.32 Å and 9 La at 3.50 to 4.10 Å", "La2": "7 N (6 at 2.49 to 2.88 and 1 at 3.25 Å), 4 Al at 3.15 to 3.64 Å and 9 La at 3.50 to 4.10 Å [2 more N at 3.71 to 3.73 Å]", "Al": "4 N at 1.85 to 1.93 Å, 6 La at 3.09 to 3.32 Å and 1 Al at 3.28 Å [AlN₄ tetrahedron, angles 103 to 118°]", "N1": "2 Al at 1.89 Å (121° apart) and 4 La (2 at 2.62 and 2 at 2.88 Å)", "N2": "2 Al at 1.85 Å (180° apart) and 4 La (2 at 2.71 and 2 at 2.86 Å)", "N3 and N4": "1 Al at 1.91 to 1.93 Å and 5 La (4 at 2.49 to 2.71 and 1 at 3.05 to 3.25 Å)"}, "lowest_mixture_of_other_formulas": [{"formula": "LaN", "space_group": "I4mm", "share_of_atoms": 0.667, "formation_energy_eV_per_atom": -1.531, "structure_is_from": "our own calculations"}, {"formula": "AlN", "space_group": "P6_3mc", "share_of_atoms": 0.333, "formation_energy_eV_per_atom": -1.631, "structure_is_from": "the Materials Project"}], "energy_above_that_mixture_meV_per_atom": -19}, "structure": {"cell": {"a": 5.668, "b": 10.857, "c": 11.972, "beta": 92.86}, "sites": [["La", "8f", 0.2434, 0.1053, 0.425], ["La", "8f", 0.2438, 0.206, 0.8502], ["Al", "8f", 0.2363, 0.4994, 0.3347], ["N", "4e", 0, 0.5855, 0.25], ["N", "4e", 0, 0.9995, 0.25], ["N", "8f", 0.178, 0.3285, 0.369], ["N", "8f", 0.2213, 0.0984, 0.0341]], "relaxed_in": "r²SCAN", "before_relaxation": {"source": "a calculated one from the Alexandria database", "space_group": "C2/c", "cell": {"a": 5.694, "b": 10.885, "c": 11.974, "beta": 92.95}, "sites": [["La", "8f", 0.2417, 0.1054, 0.4252], ["La", "8f", 0.2438, 0.2061, 0.8501], ["Al", "8f", 0.2355, 0.4994, 0.3349], ["N", "4e", 0, 0.5878, 0.25], ["N", "4e", 0, 0.9986, 0.25], ["N", "8f", 0.1761, 0.3279, 0.3694], ["N", "8f", 0.2187, 0.0988, 0.033]]}}, "notes_on_the_results": {"notes": ["Through its 7 N, La1 shares a face with 1 La, edges with 8 La and 4 Al, and corners with 7 La and 1 Al. Through its 7 N, La2 shares faces with 2 La, edges with 7 La and 3 Al, and corners with 5 La and 3 Al. Through its 4 N, Al shares edges with 7 La, and corners with 4 La and 2 Al (Al–N–Al 121 to 180°).", "The LaN in the mixture lies 12 meV per atom below a measured form, which is in space group Fm-3m (COD 1537959).", "The relaxed crystal is itself among the listed phases, one built by analogy with a form of La₂GaN₃.", "No moments survive from a start with parallel spins.", "The band gap is indirect, from a point near k = (0.09, 0, −0.22) to the zone-boundary point k = (0, 1, 0). The least direct gap lies at a point near k = (0.02, 1, 0.12). Here k is in the reciprocal axes of the conventional cell."]}, "run_times": {"relaxation_and_ground_state": ["The learned potential PET-MAD, first guess at the structure, which DFT may not use (24 atoms): 11 s on 4 vCPUs (AMD EPYC).", "r²SCAN single point, 2 runs (24 atoms): 11 s (30 k-points, spin-polarised) and 15 s (120 k-points) on 16 vCPUs (AMD EPYC).", "r²SCAN relaxation (24 atoms, 30 k-points, 6 steps): 10 s on 16 vCPUs (AMD EPYC).", "r²SCAN single point with band energies, 3 runs (24 atoms, 30 k-points): from 9 s (bands at 30 k-points) to 20 s (bands at 68 k-points) on 16 vCPUs (AMD EPYC), summing to 41 s.", "Together these used 21 vCPU-minutes."]}}